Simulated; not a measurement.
{"formula": "HfPtGa6", "space_group": "R-3m", "property": "plasma frequency and Fermi velocity", "method": {"name": "r²SCAN", "program": "The DFT code and BoltzTraP2 26.3.1", "known_error": "In our tests on 28 metals, its plasma frequencies missed the measured ones by 13% in the median and were mostly too high, most of all in the magnets Fe and FeSn, at 1.7 and 2.6 times the measured."}, "notes": ["BoltzTraP2 interpolated the bands from 462 irreducible k-points. The sums over the Fermi surface are at 300 K, without spin–orbit coupling. The plasma frequency is Drude's, unscreened. All electrons are taken to have one mean free path λ, which isn't calculated. Correlations that make electrons heavier are left out."], "values": {"plasma_frequency_eV": 4.69, "rms_fermi_velocity_1e5_m_per_s": 7.27, "resistivity_times_mean_free_path_1e-16_ohm_m2": 17.3, "lowest_plasma_frequency_eV": 4.13, "highest_plasma_frequency_eV": 4.94, "resistivity_times_mean_free_path_along_best_axis_1e-16_ohm_m2": 15.2, "resistivity_times_mean_free_path_along_worst_axis_1e-16_ohm_m2": 23.9}, "structure": {"cell": {"a": 8.663, "c": 6.757}, "sites": [["Hf", "3a", 0, 0, 0], ["Pt", "3b", 0, 0, 0.5], ["Ga", "18h", 0.1487, 0.8513, 0.65]], "relaxed_in": "r²SCAN", "starting_structure": "a calculated one from the Alexandria database"}, "ground_state": {"method": "r²SCAN", "program": "dft", "energy_above_hull_meV_per_atom": 101, "magnetic_order": "none"}, "notes_on_the_results": {"notes": ["The plasma frequency is 4.94 eV in the ab plane and 4.13 along c, with a root mean square of 4.69. On their own k-mesh, these sums have 0.29 states per eV and atom at the Fermi level.", "The resistivity times λ is 15.2 × 10⁻¹⁶ Ω m² in the ab plane and 23.9 along c, with a harmonic mean of 17.3."]}, "run_times": {"this_property": ["r²SCAN single point with band energies (8 atoms, 7×7×7 k-mesh, bands at 72 k-points): 21 s on 4 vCPUs (Intel Xeon).", "r²SCAN single point with band energies, 4 runs (8 atoms, 7×7×7 k-mesh): from 11 s (bands at 189 k-points) to 20 s (bands at 462 k-points) on 16 vCPUs (Intel Xeon), summing to 63 s.", "BoltzTraP2, band interpolation and Boltzmann transport, 3 runs (8 atoms, 4 bands): from 6 s (72 irreducible k-points) to 7 s (462 irreducible k-points) on 4 vCPUs (AMD EPYC), summing to 19 s.", "Together these used 19 vCPU-minutes."]}}